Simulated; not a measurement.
{"material": "Zr₂Si on O-terminated diamond(001)", "family": "contacts to diamond", "design": {"semiconductor": "diamond", "face": "(001)", "contact": "Zr2Si", "termination": "O"}, "name": "Zr₂Si on O-terminated diamond(001)", "semiconductor": "diamond", "semiconductor_face": "(001)", "contact": "Zr2Si", "contact_structure": "relaxed from COD 2310931", "contact_space_group": "I4/mcm", "spin": "none, so any magnetic order is left out", "terminating_element": "O", "segregated_element": null, "method": "Periodic cells of alternating semiconductor and contact, each with two interfaces and its own orientation of the contact, which takes the strain. The learned potential PET-MAD chose each cell's endings and arrangement. Our DFT code then relaxed all but the semiconductor's middle in r²SCAN (PAW, 480 eV). A barrier joins r²SCAN's Fermi level to the bulk's HSE06 band edges through the electrostatic potential in that middle, with spin–orbit coupling in the valence edge. It and the interface energy are means of the cell's two interfaces. The interface energy is against the bulk semiconductor and the strained contact, whose strain energy is the learned potential's, at the chemical potentials given, which are in the middle of any range that is left free, and against the pure element for any added atoms. That with no reservoir has each cell at the potentials that favour it least, of those that the two crystals allow. A relaxation has settled once its forces are under 0.12 eV/Å and the next step promises under 0.03 eV, or once they are under 0.35 eV/Å and two steps have gained under 0.03 eV.", "check_against_measurements": {"summary": "This method failed its comparison with measurements on such contacts. Against published hole barriers of 38 contacts on bare or terminated diamond, it was 0.62 eV off (root mean square), and 0.31 eV too high on average. The difference between two contacts or terminations was 0.66 eV off, which ties with the 0.67 eV of predicting none. Compounds and interface energies are unchecked. That comparison came before terminated faces were made to keep their order, and a rerun of most of those cases was no better. The calculated gap is 5.30 eV, against a measured 5.47 (as quoted by Baumann and Nemanich, Journal of Applied Physics 83, 2072, 1998). So these values are this method's, and aren't known to be a real contact's.", "properties": {}}, "notes": ["with one cell, the barrier is that of the arrangement found, and another search could give a different one", "the interface energy includes the added atoms' binding, against their own gas or crystal, so it can be negative", "every interface is clean and at 0 K; the search lets the outer 3 to 4 Å of each crystal mix, which for a reactive metal can take up most or all of the contact, as that may be only 11 Å thick", "the search is short and can miss the lowest arrangement, and the barriers have no image lowering or band bending", "the k-mesh is shifted to leave out the zone's centre, so states at a band's very edge aren't sampled; a negative barrier means that the Fermi level lies in the band, and its size is rough", "VASP supplied the band edges' small steps from the k-mesh to the true extrema, and the spin–orbit shift", "each face has one terminating atom for each of its outer atoms, and the search favoured arrangements that keep that layer on it under the contact"], "electron_barrier_eV": 3.08, "hole_barrier_eV": 2.21, "hse06_band_gap_eV": 5.3, "interface_energy_J_per_m2": -4.72, "interface_energy_with_no_reservoir_J_per_m2": -4.52, "values_are": "means over the cells", "cells_without_a_result": 0, "barrier_standard_error_eV": 0.52, "barrier_standard_error_is": "from the 0.52 eV by which such a contact's cells usually scatter", "chemical_potentials_against_the_elements_eV": {"C": 0.0, "Zr": -0.63, "Si": -1.25}, "cells": [{"contact_face": "(101)", "contact_strains_percent": [-3.6, -6.5], "area_angstrom2": 50.7, "formula": "C144O16Si12Zr26", "electron_barrier_eV": 3.08, "hole_barrier_eV": 2.21, "interface_energy_J_per_m2": -4.72, "rough_electron_barriers_at_the_semiconductors_upper_and_lower_faces_from_the_field_in_its_middle_eV": [3.0, 3.16], "k_mesh": [6, 4, 1], "largest_force_eV_per_angstrom": 0.234, "relaxation_settled": true, "thickest_mixed_layer_angstrom": 0.0, "contact_atoms": 38, "contact_atoms_over_3.6_angstrom_from_the_semiconductors": 30, "structure_from_the_learned_potential": {"lattice_angstrom": [[-5.035, 0.0, 0.0], [-2.518, -10.071, 0.0], [-1.625, -1.518, 33.146]], "species": ["Zr", "Zr", "Si", "Si", "Zr", "Zr", "Zr", "Zr", "O", "O", "O", "O", "O", "O", "O", "O", "C", "C", "C", "C", "C", "C", "C", "C", "C", "C", "C", "C", "C", "C", "C", "C", "C", "C", "C", "C", "C", "C", "C", "C", "C", "C", "C", "C", "C", "C", "C", "C", "C", "C", "C", "C", "C", "C", "C", "C", "C", "C", "C", "C", "C", "C", "C", "C", "C", "C", "C", "C", "C", "C", "C", "C", "C", "C", "C", "C", "C", "C", "C", "C", "C", "C", "C", "C", "C", "C", "C", "C", "C", "C", "C", "C", "C", "C", "C", "C", "C", "C", "C", "C", "C", "C", "C", "C", "C", "C", "C", "C", "C", "C", "C", "C", "C", "C", "C", "C", "C", "C", "C", "C", "C", "C", "C", "C", "C", "C", "C", "C", "C", "C", "C", "C", "C", "C", "C", "C", "C", "C", "C", "C", "C", "C", "C", "C", "C", "C", "C", "C", "C", "C", "C", "C", "C", "C", "C", "C", "C", "C", "C", "C", "O", "O", "O", "O", "O", "O", "O", "O", "Zr", "Zr", "Zr", "Zr", "Si", "Si", "Zr", "Zr", "Zr", "Si", "Si", "Zr", "Zr", "Zr", "Si", "Si", "Zr", "Zr", "Zr", "Zr", "Si", "Si", "Zr", "Zr", "Zr", "Zr", "Si", "Si", "Zr", "Zr"], "cartesian_positions_angstrom": [[-5.152, -1.756, -11.905], [-6.206, -6.827, -11.604], [-4.606, -4.402, -11.423], [-6.285, -9.491, -11.315], [-3.723, -9.16, -9.966], [-3.836, -6.205, -9.503], [-1.236, -3.796, -9.523], [-3.76, -1.261, -9.323], [-2.584, -7.58, -8.477], [-5.007, -7.577, -8.458], [-2.579, -4.984, -8.395], [-4.957, -10.068, -8.387], [-0.032, -0.014, -8.37], [-2.459, -2.537, -8.344], [-5.1, -5.022, -8.318], [-5.042, -2.569, -8.324], [-2.944, -7.569, -7.132], [-4.622, -7.565, -7.121], [-2.066, -0.011, -7.051], [-2.95, -5.0, -7.054], [-2.961, -10.081, -7.052], [-4.631, -5.005, -7.022], [-2.079, -2.527, -7.018], [-5.454, -2.536, -7.008], [-2.597, -6.298, -6.284], [-2.601, -8.812, -6.267], [-4.956, -8.809, -6.262], [-4.955, -6.299, -6.259], [-2.435, -1.262, -6.227], [-5.11, -1.259, -6.224], [-2.521, -3.774, -6.22], [-5.044, -3.779, -6.196], [-6.301, -8.81, -5.434], [-6.297, -6.302, -5.436], [-3.772, -1.246, -5.402], [-1.266, -3.852, -5.313], [-3.777, -3.708, -5.317], [-3.773, -6.296, -5.292], [-3.776, -8.797, -5.278], [-1.258, -1.262, -5.252], [-6.295, -7.551, -4.507], [-6.292, -10.06, -4.497], [-6.296, -5.068, -4.456], [-3.777, -2.492, -4.452], [-3.775, -5.023, -4.438], [-1.26, -2.542, -4.424], [-3.775, -7.544, -4.413], [-1.26, 0.006, -4.411], [-5.036, -10.071, -3.561], [-5.036, -7.553, -3.561], [-5.036, -5.036, -3.561], [-2.518, -10.071, -3.561], [-2.518, -7.553, -3.561], [-2.518, -5.036, -3.561], [-2.518, -2.518, -3.561], [-5.036, -2.518, -3.561], [-5.036, -8.812, -2.67], [-5.036, -6.294, -2.67], [-5.036, -3.777, -2.67], [-2.518, -8.812, -2.67], [-2.518, -6.294, -2.67], [-2.518, -3.777, -2.67], [-2.518, -1.259, -2.67], [-5.036, -1.259, -2.67], [-1.259, -1.259, -1.78], [-3.777, -8.812, -1.78], [-3.777, -6.294, -1.78], [-3.777, -1.259, -1.78], [-6.294, -8.812, -1.78], [-6.294, -6.294, -1.78], [-1.259, -3.777, -1.78], [-3.777, -3.777, -1.78], [-3.777, -10.071, -0.89], [-3.777, -7.553, -0.89], [-3.777, -5.036, -0.89], [-3.777, 0.0, -0.89], [-6.294, -7.553, -0.89], [-6.294, -5.036, -0.89], [-1.259, -2.518, -0.89], [-3.777, -2.518, -0.89], [-5.036, -2.518, 0.0], [-2.518, -10.071, 0.0], [-2.518, -7.553, 0.0], [-2.518, -2.518, 0.0], [-5.036, -10.071, 0.0], [-5.036, -7.553, 0.0], [-5.036, -5.036, 0.0], [-2.518, -5.036, 0.0], [-5.036, -1.259, 0.89], [-2.518, -8.812, 0.89], [-2.518, -6.294, 0.89], [-2.518, -1.259, 0.89], [-5.036, -8.812, 0.89], [-5.036, -6.294, 0.89], [-5.036, -3.777, 0.89], [-2.518, -3.777, 0.89], [-3.777, -3.777, 1.78], [-3.777, -1.259, 1.78], [-6.294, -8.812, 1.78], [-1.259, -3.777, 1.78], [-1.259, -1.259, 1.78], [-3.777, -8.812, 1.78], [-3.777, -6.294, 1.78], [-6.294, -6.294, 1.78], [-3.777, -2.518, 2.67], [-6.294, -10.071, 2.67], [-6.294, -7.553, 2.67], [-1.259, -2.518, 2.67], [-3.777, -10.071, 2.67], [-3.777, -7.553, 2.67], [-3.777, -5.036, 2.67], [-1.259, -5.036, 2.67], [-2.518, -5.036, 3.561], [-2.518, -2.518, 3.561], [-5.036, -10.071, 3.561], [-5.036, -5.036, 3.561], [-5.036, -2.518, 3.561], [-2.518, -10.071, 3.561], [-2.518, -7.553, 3.561], [-5.036, -7.553, 3.561], [-2.519, -1.258, 4.447], [-5.037, -8.813, 4.446], [-2.518, -8.811, 4.445], [-2.525, -6.29, 4.451], [-5.035, -1.257, 4.449], [-5.03, -6.293, 4.451], [-5.042, -3.777, 4.453], [-2.514, -3.779, 4.451], [-3.776, -3.775, 5.326], [-3.777, -1.271, 5.321], [-6.295, -6.291, 5.32], [-6.296, -8.808, 5.322], [-3.778, -8.845, 5.342], [-1.262, -1.246, 5.347], [-3.776, -6.298, 5.359], [-1.262, -3.766, 5.36], [-3.776, 0.001, 6.168], [-6.288, -7.494, 6.217], [-3.775, -7.63, 6.212], [-3.779, -2.574, 6.229], [-1.263, -2.457, 6.24], [-3.775, -4.98, 6.24], [-6.291, -5.084, 6.238], [-3.779, -10.08, 6.304], [-2.52, -7.552, 7.108], [-5.04, -2.526, 7.133], [-2.597, 0.006, 7.132], [-5.024, -7.556, 7.122], [-4.962, -0.002, 7.128], [-2.526, -2.524, 7.144], [-2.513, -5.034, 7.153], [-5.031, -5.033, 7.154], [-4.618, -1.282, 7.928], [-2.953, -1.273, 7.932], [-7.14, -8.792, 7.928], [-5.458, -8.784, 7.952], [-2.928, -6.305, 7.944], [-4.602, -6.304, 7.951], [-5.422, -3.77, 7.982], [-2.128, -3.768, 7.991], [-5.032, -1.264, 9.251], [-2.528, -8.835, 9.246], [-2.566, -1.248, 9.258], [-5.072, -8.804, 9.286], [-2.538, -6.385, 9.274], [-4.931, -6.374, 9.3], [-5.086, -3.766, 9.318], [-2.446, -3.779, 9.341], [-6.247, -5.217, 10.313], [-3.806, -0.017, 10.41], [-3.75, -7.692, 10.511], [-1.296, -2.22, 10.549], [-5.372, -3.876, 12.5], [-6.558, -8.701, 12.533], [-4.086, -9.575, 12.989], [-2.9, -4.477, 13.05], [-4.136, -1.43, 13.394], [-2.941, -7.107, 13.403], [-1.637, -2.134, 13.451], [-5.422, -6.413, 13.572], [-6.643, -8.923, 15.214], [-5.403, -3.875, 15.228], [-2.904, -3.054, 15.468], [-4.137, -8.113, 15.472], [-1.518, -0.767, 15.866], [-2.791, -5.799, 15.894], [-4.209, -1.37, 17.295], [-5.459, -6.423, 17.252], [-4.116, -4.1, 17.653], [-5.358, -9.137, 17.635], [-1.622, -3.291, 18.002], [-2.849, -8.332, 18.049], [-1.602, -0.758, 19.422], [-2.844, -5.816, 19.487], [-5.358, -5.049, 19.66], [-6.632, -10.086, 19.793], [-4.078, -2.744, 20.188], [-5.219, -7.826, 20.149]]}, "structure_relaxed_in_r2scan": {"lattice_angstrom": [[-5.035, 0.0, 0.0], [-2.518, -10.071, 0.0], [-1.928, -1.453, 33.155]], "species": ["Zr", "Zr", "Si", "Si", "Zr", "Zr", "Zr", "Zr", "O", "O", "O", "O", "O", "O", "O", "O", "C", "C", "C", "C", "C", "C", "C", "C", "C", "C", "C", "C", "C", "C", "C", "C", "C", "C", "C", "C", "C", "C", "C", "C", "C", "C", "C", "C", "C", "C", "C", "C", "C", "C", "C", "C", "C", "C", "C", "C", "C", "C", "C", "C", "C", "C", "C", "C", "C", "C", "C", "C", "C", "C", "C", "C", "C", "C", "C", "C", "C", "C", "C", "C", "C", "C", "C", "C", "C", "C", "C", "C", "C", "C", "C", "C", "C", "C", "C", "C", "C", "C", "C", "C", "C", "C", "C", "C", "C", "C", "C", "C", "C", "C", "C", "C", "C", "C", "C", "C", "C", "C", "C", "C", "C", "C", "C", "C", "C", "C", "C", "C", "C", "C", "C", "C", "C", "C", "C", "C", "C", "C", "C", "C", "C", "C", "C", "C", "C", "C", "C", "C", "C", "C", "C", "C", "C", "C", "C", "C", "C", "C", "C", "C", "O", "O", "O", "O", "O", "O", "O", "O", "Zr", "Zr", "Zr", "Zr", "Si", "Si", "Zr", "Zr", "Zr", "Si", "Si", "Zr", "Zr", "Zr", "Si", "Si", "Zr", "Zr", "Zr", "Zr", "Si", "Si", "Zr", "Zr", "Zr", "Zr", "Si", "Si", "Zr", "Zr"], "cartesian_positions_angstrom": [[-5.003, -1.933, -11.901], [-6.129, -6.96, -11.625], [-4.655, -4.607, -11.455], [-6.246, -9.626, -11.38], [-3.649, -9.301, -10.12], [-3.87, -6.251, -9.44], [-1.25, -3.806, -9.58], [-3.743, -1.252, -9.287], [-2.618, -7.602, -8.475], [-5.063, -7.549, -8.399], [-2.587, -5.008, -8.403], [-4.931, -10.048, -8.418], [-0.02, -0.002, -8.376], [-2.465, -2.556, -8.352], [-5.104, -5.0, -8.322], [-5.067, -2.554, -8.345], [-2.958, -7.575, -7.13], [-4.631, -7.553, -7.1], [-2.06, 0.003, -7.083], [-2.948, -5.01, -7.064], [-2.953, -10.076, -7.061], [-4.644, -5.005, -7.029], [-2.086, -2.529, -7.031], [-5.461, -2.534, -7.028], [-2.599, -6.302, -6.28], [-2.597, -8.811, -6.261], [-4.965, -8.808, -6.266], [-4.969, -6.294, -6.246], [-2.437, -1.254, -6.242], [-5.111, -1.261, -6.233], [-2.514, -3.776, -6.229], [-5.039, -3.772, -6.205], [-6.295, -8.805, -5.438], [-6.3, -6.3, -5.434], [-3.775, -1.243, -5.412], [-1.262, -3.851, -5.317], [-3.773, -3.71, -5.324], [-3.78, -6.291, -5.287], [-3.784, -8.803, -5.278], [-1.258, -1.259, -5.26], [-6.296, -7.55, -4.505], [-6.296, -10.056, -4.501], [-6.298, -5.07, -4.456], [-3.774, -2.489, -4.46], [-3.774, -5.019, -4.437], [-1.261, -2.538, -4.43], [-3.775, -7.546, -4.418], [-1.259, 0.005, -4.411], [-5.036, -10.071, -3.561], [-5.036, -7.553, -3.561], [-5.036, -5.036, -3.561], [-2.518, -10.071, -3.561], [-2.518, -7.553, -3.561], [-2.518, -5.036, -3.561], [-2.518, -2.518, -3.561], [-5.036, -2.518, -3.561], [-5.036, -8.812, -2.67], [-5.036, -6.294, -2.67], [-5.036, -3.777, -2.67], [-2.518, -8.812, -2.67], [-2.518, -6.294, -2.67], [-2.518, -3.777, -2.67], [-2.518, -1.259, -2.67], [-5.036, -1.259, -2.67], [-1.259, -1.259, -1.78], [-3.777, -8.812, -1.78], [-3.777, -6.294, -1.78], [-3.777, -1.259, -1.78], [-6.294, -8.812, -1.78], [-6.294, -6.294, -1.78], [-1.259, -3.777, -1.78], [-3.777, -3.777, -1.78], [-3.777, -10.071, -0.89], [-3.777, -7.553, -0.89], [-3.777, -5.036, -0.89], [-3.777, 0.0, -0.89], [-6.294, -7.553, -0.89], [-6.294, -5.036, -0.89], [-1.259, -2.518, -0.89], [-3.777, -2.518, -0.89], [-5.036, -2.518, 0.0], [-2.518, -10.071, 0.0], [-2.518, -7.553, 0.0], [-2.518, -2.518, 0.0], [-5.036, -10.071, 0.0], [-5.036, -7.553, 0.0], [-5.036, -5.036, 0.0], [-2.518, -5.036, 0.0], [-5.036, -1.259, 0.89], [-2.518, -8.812, 0.89], [-2.518, -6.294, 0.89], [-2.518, -1.259, 0.89], [-5.036, -8.812, 0.89], [-5.036, -6.294, 0.89], [-5.036, -3.777, 0.89], [-2.518, -3.777, 0.89], [-3.777, -3.777, 1.78], [-3.777, -1.259, 1.78], [-6.294, -8.812, 1.78], [-1.259, -3.777, 1.78], [-1.259, -1.259, 1.78], [-3.777, -8.812, 1.78], [-3.777, -6.294, 1.78], [-6.294, -6.294, 1.78], [-3.777, -2.518, 2.67], [-6.294, -10.071, 2.67], [-6.294, -7.553, 2.67], [-1.259, -2.518, 2.67], [-3.777, -10.071, 2.67], [-3.777, -7.553, 2.67], [-3.777, -5.036, 2.67], [-1.259, -5.036, 2.67], [-2.518, -5.036, 3.561], [-2.518, -2.518, 3.561], [-5.036, -10.071, 3.561], [-5.036, -5.036, 3.561], [-5.036, -2.518, 3.561], [-2.518, -10.071, 3.561], [-2.518, -7.553, 3.561], [-5.036, -7.553, 3.561], [-2.515, -1.259, 4.45], [-5.032, -8.812, 4.447], [-2.516, -8.814, 4.449], [-2.518, -6.292, 4.45], [-5.037, -1.26, 4.452], [-5.027, -6.291, 4.451], [-5.038, -3.779, 4.454], [-2.515, -3.778, 4.454], [-3.776, -3.783, 5.329], [-3.774, -1.27, 5.326], [-6.29, -6.283, 5.322], [-6.29, -8.795, 5.324], [-3.775, -8.833, 5.35], [-1.26, -1.241, 5.357], [-3.772, -6.292, 5.356], [-1.259, -3.77, 5.364], [-3.775, 0.005, 6.162], [-6.29, -7.488, 6.217], [-3.771, -7.613, 6.222], [-3.777, -2.578, 6.226], [-1.262, -2.459, 6.244], [-3.77, -4.982, 6.245], [-6.289, -5.084, 6.244], [-3.776, -10.07, 6.304], [-2.515, -7.546, 7.121], [-5.035, -2.52, 7.139], [-2.594, 0.006, 7.137], [-5.027, -7.547, 7.126], [-4.96, 0.009, 7.129], [-2.523, -2.522, 7.152], [-2.511, -5.034, 7.16], [-5.028, -5.03, 7.159], [-4.621, -1.27, 7.939], [-2.95, -1.274, 7.947], [-7.144, -8.783, 7.946], [-5.455, -8.782, 7.951], [-2.921, -6.302, 7.961], [-4.603, -6.302, 7.96], [-5.428, -3.765, 7.989], [-2.121, -3.773, 8.006], [-5.024, -1.241, 9.255], [-2.519, -8.805, 9.258], [-2.575, -1.249, 9.265], [-5.071, -8.796, 9.274], [-2.544, -6.357, 9.287], [-4.924, -6.369, 9.297], [-5.083, -3.738, 9.318], [-2.43, -3.766, 9.358], [-6.239, -5.233, 10.313], [-3.789, 0.023, 10.403], [-3.758, -7.712, 10.586], [-1.268, -2.208, 10.553], [-5.538, -3.896, 12.523], [-6.737, -8.809, 12.581], [-4.262, -9.611, 13.044], [-3.079, -4.533, 13.047], [-4.3, -1.461, 13.512], [-3.119, -7.171, 13.454], [-1.793, -2.172, 13.465], [-5.613, -6.47, 13.576], [-6.82, -8.959, 15.24], [-5.544, -3.937, 15.222], [-3.037, -3.131, 15.476], [-4.307, -8.171, 15.483], [-1.691, -0.818, 15.912], [-2.963, -5.855, 15.907], [-4.376, -1.446, 17.262], [-5.638, -6.492, 17.249], [-4.289, -4.165, 17.652], [-5.55, -9.194, 17.66], [-1.787, -3.368, 18.019], [-3.034, -8.398, 18.067], [-1.808, -0.85, 19.367], [-3.031, -5.893, 19.417], [-5.536, -5.171, 19.678], [-6.834, -10.201, 19.813], [-4.25, -2.844, 20.206], [-5.424, -7.934, 20.205]]}}], "notes_on_the_results": {"notes": ["the search could add or remove atoms at the chemical potentials given, as if from a reservoir, and the interface energy includes what that gained; had the two crystals been their only source, with pure elements left over, the same cells would give −4.52 J/m², or less if those elements reacted in turn"]}, "run_times": ["structure search with the learned potential PET-MAD, 5 runs (186 to 227 atoms): 1,007 to 2,517 s each on 16 vCPUs (AMD EPYC, Intel Xeon).", "r²SCAN relaxation in our DFT code (198 atoms): 599 s on 16 vCPUs (Intel Xeon).", "r²SCAN single point in our DFT code (198 atoms): 757 s on 16 vCPUs (Intel Xeon)."]}